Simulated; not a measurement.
{"formula": "SrSn3Se4", "space_group": "Pm", "property": "surface energy and band edges", "of": {"face": "(1 1 1)", "terminations": ["Se, with Sn at 0.32 Å beneath it as cut", "Se, with 2 Sn at 0.22 Å beneath it as cut"]}, "method": {"name": "r²SCAN+rVV10 on a slab", "program": "dft"}, "notes": ["The slab's two sides differ, so its energy and stress are their means, and any pair of numbers is in the order of the terminations.", "The slab is bare and stoichiometric. A learned potential (PET-OMat) chose its cut.", "The values leave out spin–orbit coupling."], "caution": "Some of these results are doubtful; see the notes after them.", "structure": {"cell": {"a": 4.446, "b": 4.222, "c": 11.818, "beta": 91.96}, "sites": [["Sr", "1a", 0, 0, 0], ["Sn", "1a", 0.2247, 0, 0.5064], ["Sn", "1b", 0.5238, 0.5, 0.7308], ["Sn", "1b", 0.7349, 0.5, 0.2398], ["Se", "1a", 0.3324, 0, 0.2499], ["Se", "1a", 0.9318, 0, 0.7358], ["Se", "1b", 0.4928, 0.5, 0.9598], ["Se", "1b", 0.8277, 0.5, 0.4642]], "relaxed_in": "r²SCAN+rVV10", "starting_structure": "a calculated one from the Open Quantum Materials Database", "slab": {"atoms": 48, "thickness_A": 17.7, "surface_cell": {"a": 6.13, "b": 12.55, "gamma": 78.0}}}, "values": {"mean_surface_energy_J_per_m2": null, "ionisation_energy_eV": null, "electron_affinity_eV": null}, "ground_state": {"method": "r²SCAN+rVV10", "program": "dft", "energy_above_hull_meV_per_atom": 31, "magnetic_order": "none"}, "notes_on_the_results": {"notes": ["As cut, the slab has an electric field inside, from a polar cut or from charge that passes between its sides, and it wasn't relaxed. Another termination of this face needn't have one. Such a field tilts a slab's levels, and makes its energy depend on its thickness. So its figures are unreliable, and none is given as a value.", "The cut breaks 6.6 Sn–Se (2.67 to 3.09 Å) and 2.7 Sr–Se (3.09 to 3.11 Å) bonds per nm², besides 4.0 Sn–Se (3.38 to 3.46 Å) and 1.3 Sn–Sn (3.61 Å) contacts, for the two new faces together.", "The remaining notes are on the crystal's structure and ground state.", "At its size, the gap in r²SCAN+rVV10 is typically 20 to 40% too narrow, by our tests, and can be under half the real one."], "on_the_method": {"known_error": "None applies, since it gives no value."}}, "run_times": {"this_property": ["The learned potential PET-OMat, first guess at the structure, which DFT may not use (8 atoms): 9 s on 4 vCPUs (Intel Xeon).", "The learned potential PET-OMat, screening and relaxations of candidate slabs, 4 runs (at most 128 atoms): from 49 s (1 face) to 2.4 min (13 faces) on 16 vCPUs (AMD EPYC), summing to 6.2 min.", "r²SCAN+rVV10 single point, 3 runs (cell with vacuum): from 19 s (16 atoms, 49 k-points) to 86 s (48 atoms, 15 k-points) on 16 vCPUs (AMD EPYC), summing to 2.1 min.", "r²SCAN+rVV10 single point, 9 runs: from 23 s (8 atoms, 147 k-points) to 3.9 min (8 atoms, 990 k-points) on 4 vCPUs, summing to 15 min.", "r²SCAN+rVV10 single point, 5 runs (48 atoms, cell with vacuum): from 5 s (15 k-points) to 9 s (45 k-points) on one H100 GPU, summing to 33 s.", "r²SCAN+rVV10 single point, 2 runs (48 atoms, cell with vacuum): 91 s (15 k-points) and 2.6 min (45 k-points) on 16 vCPUs (AMD EPYC).", "r²SCAN+rVV10 single point with band energies (8 atoms, 96 k-points, bands at 1 k-point): 19 s on 4 vCPUs (AMD EPYC).", "HSE06 single point with band energies (8 atoms, 72 k-points, bands at 4 k-points): 63 s on 16 vCPUs (AMD EPYC).", "r²SCAN+rVV10 single point with band energies (8 atoms, 72 k-points, bands at 1 k-point): 13 s on 4 vCPUs (AMD EPYC).", "Together these used 4.7 vCPU-hours and 33 s of an H100.", "These runs were for 7 cuts of its faces together."]}}